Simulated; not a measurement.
{"formula": "HfN", "space_group": "Fm-3m", "property": "the elastic constants, and the bulk, shear and Young's moduli", "method": {"name": "small strains, starting from the crystal as relaxed in BEEF-vdW", "program": "VASP 6.6.1", "run_in": "BEEF-vdW", "as_run": ["VASP strained the relaxed crystal, in BEEF-vdW."], "in_general": "The cell is strained slightly along each independent direction, its atoms are relaxed, and the elastic constants are read from the stresses, in the ground state's own method and magnetic order. The moduli are Hill's means for a dense polycrystal at 0 K. They say how a perfect crystal gives at first, and nothing of when it yields or breaks. Our DFT code, VASP or ABINIT gives the forces and stresses, and our own scripts fit the constants to them. Outside our DFT code they also relax the atoms, and they correct VASP's stress for its cutoff."}, "notes": ["VASP strained the relaxed crystal, in BEEF-vdW."], "values": {"bulk_modulus_in_GPa": 269, "shear_modulus_in_GPa": 150, "Young's_modulus_in_GPa": 380}, "structure": {"cell": {"a": 4.55}, "sites": [["Hf", "4a", 0, 0, 0], ["N", "4b", 0.5, 0.5, 0.5]], "relaxed_in": "BEEF-vdW", "starting_structure": "a measured one from the Crystallography Open Database"}, "notes_on_the_results": {"notes": ["Elastic constants in GPa (atoms relaxed under strains of about 2%): C₁₁ = 581, C₁₂ = 112, C₄₄ = 111.", "A polycrystal, by Hill's mean: bulk modulus 269 GPa, shear modulus 150 GPa, Young's modulus 380 GPa, Poisson's ratio 0.26."]}, "run_times": {"this_calculation": ["The learned potential PET-OMat, finite-difference Hessian to precondition DFT's relaxation, 2 runs (2 atoms): 1 s each on 4 vCPUs (AMD EPYC).", "VASP, BEEF-vdW relaxation in a fixed cell for the elastic constants, 2 runs (2 atoms, 25×25×25 k-mesh, 1 step): 1.7 to 1.8 min each on 16 vCPUs (AMD EPYC).", "Together these used 56 vCPU-minutes."]}}